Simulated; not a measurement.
{"formula": "BaAu6Ge3", "space_group": "R3", "property": "plasma frequency and Fermi velocity", "method": {"name": "r²SCAN", "program": "The DFT code and BoltzTraP2 26.3.1", "known_error": "In our tests on 28 metals, its plasma frequencies missed the measured ones by 13% in the median and were mostly too high, most of all in the magnets Fe and FeSn, at 1.7 and 2.6 times the measured."}, "notes": ["BoltzTraP2 interpolated the bands from 464 irreducible k-points. The sums over the Fermi surface are at 300 K, without spin–orbit coupling. The plasma frequency is Drude's, unscreened. All electrons are taken to have one mean free path λ, which isn't calculated. Correlations that make electrons heavier are left out."], "values": {"plasma_frequency_eV": 3.48, "rms_fermi_velocity_1e5_m_per_s": 4.72, "resistivity_times_mean_free_path_1e-16_ohm_m2": 20.6, "lowest_plasma_frequency_eV": 3.42, "highest_plasma_frequency_eV": 3.6, "resistivity_times_mean_free_path_along_best_axis_1e-16_ohm_m2": 19.1, "resistivity_times_mean_free_path_along_worst_axis_1e-16_ohm_m2": 21.5}, "structure": {"cell": {"a": 6.762, "c": 16.789}, "sites": [["Ba", "3a", 0, 0, 0], ["Au", "9b", 0.0099, 0.2586, 0.1764], ["Au", "9b", 0.1659, 0.3853, 0.3565], ["Ge", "3a", 0, 0, 0.298], ["Ge", "3a", 0, 0, 0.5446], ["Ge", "3a", 0, 0, 0.8103]], "relaxed_in": "r²SCAN", "starting_structure": "a calculated one from the Alexandria database"}, "ground_state": {"method": "r²SCAN", "program": "dft", "energy_above_hull_meV_per_atom": 119, "magnetic_order": "none"}, "notes_on_the_results": {"notes": ["The plasma frequency is 3.42 eV in the ab plane and 3.60 along c, with a root mean square of 3.48. On their own k-mesh, these sums have 0.46 states per eV and atom at the Fermi level.", "The resistivity times λ is 21.5 × 10⁻¹⁶ Ω m² in the ab plane and 19.1 along c, with a harmonic mean of 20.6."]}, "run_times": {"this_property": ["r²SCAN single point with band energies, 5 runs (10 atoms, 6×6×6 k-mesh): from 9 s (bands at 60 k-points) to 81 s (bands at 320 k-points) on 16 vCPUs, summing to 3.7 min.", "BoltzTraP2, band interpolation and Boltzmann transport, 3 runs (10 atoms, 4 bands): from 4 s (60 irreducible k-points) to 7 s (464 irreducible k-points) on 4 vCPUs (AMD EPYC), summing to 16 s.", "Together these used 60 vCPU-minutes."]}}